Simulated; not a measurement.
{"reaction": "[Ru(H₂O)₆]³⁺ + C₄H₅NO₄²⁻ ⇌ [Ru(C₄H₅NO₄)(H₂O)₃]⁺ + 3 H₂O", "what": "Binding of C₄H₅NO₄²⁻, to give Ru(III) with 1 × iminodiacetate, at a net charge of +1", "ligand": {"name": "iminodiacetate", "as_a_neutral_molecule": "C₄H₇NO₄", "SMILES_without_its_movable_protons,_and_with_its_donors_numbered": "[NH:1](CC([O-:4])=[O:5])CC([O-:2])=[O:3]"}, "about": "An equilibrium in water at 25 °C and infinite dilution, of the sort that decides what wet etches, cleans and polishes dissolve and keep in solution. A complex here has one central atom, and is given in its lowest form found, with whatever number of bound waters that has. Ions and ligands are crossed to fill series, so many of these species would really precipitate, polymerise or react further, or form too slowly to be seen, and none of that is considered.", "series": ["Binding of C₄H₅NO₄²⁻, to give M(III) with 1 × iminodiacetate, at a net charge of +1", "Binding of L, with a charge of −2, to give Ru(III) with 1 × L, at a net charge of +1", "Binding of C₄H₅NO₄²⁻, to give Ru(III) with n × iminodiacetate, at a net charge of +3 − 2n"], "method": {"solvent": "There are two models of the water, both inside a continuum. The fuller one gives each solute 12 explicit outer waters, beyond any that are bound to its centre. The other has no outer waters. The continuum has no hydrogen bonds, and hydrates small or highly charged ions too weakly, so without outer waters a reaction that neutralises charge is often too favourable by many powers of ten.", "structures": "The learned potential OrbMol-v2, with a cheap continuum and corrections from DFT, searched the number of bound waters, the donors, the protons' places, the shape and the conformation. The lowest forms were then relaxed in B3LYP-D4 by PySCF, in C-PCM water with SMD's radii, with def2-SVP on H to F, def2-TZVP on heavier atoms (less the main groups' f functions), and diffuse functions on N, chalcogens and halogens. They were ranked by their free energy in ωB97M-V, the main method, less 8 kJ/mol for each bound water, which is our estimate of its gain from outer waters. The lowest was given outer waters, as were any close second and any likely form with one or two more bound waters, which may last only among outer ones. The lowest of those was then taken, by that method and the potential's vibrations, or by DFT's own where those were in doubt. It's used in every method. The model with no outer waters uses the form from which that cluster was begun, which needn't be its own lowest. Except under its clusters, a species is described below as it is with no outer waters.", "outer_waters": "The learned potential searched about 250 arrangements of the outer waters on that form, and B3LYP-D4 relaxed the whole of the likeliest cluster in which the solute keeps its protons and ligands. Its vibrations are from one-sided differences of DFT's forces, less the potential's estimate of their anharmonic error. A solute X has the chemical potential of X(H₂O)₁₂, less that of (H₂O)₁₂ at a twelfth of the liquid's concentration. One minimum so stands for the liquid's many arrangements. Bound waters may come off as it relaxes, which leaves more than 12 outer ones, and those further ones are subtracted at water's own chemical potential. The solute's conformation isn't searched again among the waters, so it may keep an inner hydrogen bond that they would really open. A free ligand, or an ion with only water's ligands, usually has the mean of two or three independent searches. Any CCSD(T) value with outer waters is ωB97M-V's, plus what CCSD(T) changes in the reaction without them, in which each proton is for this counted as H₃O⁺ less H₂O. There is none if a species has another form among the waters.", "free_energies": "All methods share the terms for nuclear motion: a rigid rotor with B3LYP-D4's unscaled harmonic vibrations, from differences of its forces, with Grimme's free-rotor entropy for modes under about 100 cm⁻¹. Small imaginary wavenumbers, which waters' nearly free turns often give, count as real. The terms include the spin's multiplicity and the symmetry number, which for a complex and its clusters is that of its donors on the nearest ideal polyhedron, halved if it's chiral and its ligand isn't. A linear complex has the whole molecule's, if that is larger. Other forms, conformers and orbital degeneracy aren't counted. Solutes are at 1 mol/L, and water is the pure liquid.", "energies": "Final energies are single points by PySCF, in the def2-TZVPD basis with density fitting, in SMD's continuum of water at 25 °C, with SMD18's radii for Br and I and at least 2 Å for each metal. Elements past Kr have def2's scalar-relativistic core potentials, and there is no other relativity, no spin–orbit coupling and no counterpoise correction. The second continuum is C-PCM, with 1.2 times the van der Waals radii (1.32 Å for H, and at least 2.4 Å for metals) and no surface tensions. The values in a vacuum are on the same structures. There most ions with two or more negative charges don't bind their last electrons, which only the basis holds in. Open shells are unrestricted. Several fillings of the centre's open shell were tried where its levels lie close.", "water": "With outer waters, a water molecule's chemical potential is the step from (H₂O)₁₂ to (H₂O)₁₃, by the means of about 16 searches of each. Without them, it's that of one molecule in the continuum, at 55.34 mol/L.", "properties": "Charges, spins and Wiberg's bond orders are of ωB97M-V's orbitals in SMD, in intrinsic atomic orbitals that are built on the free atoms' Hartree–Fock orbitals. The frontier levels are that calculation's too, where the lowest empty one is often a diffuse state, and the dipole is about the centre of mass.", "tests": "Of 464 species that were searched again with twice the starts, 13 came out over 14 kJ/mol lower with outer waters, which is 2.5 powers of ten in a constant, and 13 as much higher. The largest fall was 25 kJ/mol. Of 925 searches of outer waters on ions that had several, 1 ended over 25 kJ/mol above their middle one, or the lower of two. Such a stray is left out, but wouldn't be noticed in a complex with a ligand, which nearly always has only one. In 189 reactions with no outer waters, ωB97M-V/def2-QZVPPD was 2.9 kJ/mol from the main method on average (4.2% of their free energies' mean size). In 189 reactions with no outer waters, ωB97M-V by Psi4 was 0.9 kJ/mol from the main method on average (1.3% of their free energies' mean size).", "runs": "The runs below include those on rival forms, whose warnings needn't apply to the forms that are used."}, "doubts": ["Some of these results are doubtful; see the notes after them."], "results": [{"model": "with 12 outer waters", "equation": "[Ru(H₂O)₆]³⁺ + C₄H₅NO₄²⁻ ⇌ [Ru(C₄H₅NO₄)(H₂O)₃]⁺ + 3 H₂O", "known_error": "Against 553 binding constants that were measured, or follow from measured constants, ωB97M-V's values with 12 outer waters were 2.5 powers of ten off on average (50% of their mean size), with a mean error of +1.8. The other methods' average misses were: PBE0-D3(BJ) 3.3, r²SCAN-D4 2.9, CCSD(T) 2.5 (on 131). Between like-charged cases that differ only in the ion or the ligand, the 2741 changes were off by 67% of their measured mean size, and 92% of the 1754 of a power of ten or more had the right sign. Within one oxidation state, the 2708 changes were off by 67% of their measured mean size, and 92% of the 1736 of a power of ten or more had the right sign. The check of ωB97M-V, whose marks were 2 powers of ten, 50% and 85%, was missed. For the 80 with a ligand that we class, like this one, as binding by three or more donors, the mean error was +6.2, with a standard deviation of 4.0. For the 22 with this case's charges, the mean error was +1.6, with a standard deviation of 1.7. For the 6 with this ligand, the mean error was +4.7, with a standard deviation of 1.7. Too few have this ion to give an error for those.", "scatter": "Independent searches of one solute's outer waters scatter by about 6 kJ/mol, which here is a standard deviation of about 1.3 in the value.", "log₁₀ K of binding": {"ωB97M-V": 23.8, "PBE0-D3(BJ)": 25.7, "r²SCAN-D4": 25.6}, "agreement": "The 3 methods agree in sign, and span 1.9, or 8% of ωB97M-V's value. They share the structures and the model of the water, whose errors aren't in that spread."}, {"model": "with no outer waters", "equation": "[Ru(H₂O)₆]³⁺ + C₄H₅NO₄²⁻ ⇌ [Ru(C₄H₅NO₄)(H₂O)₃]⁺ + 3 H₂O", "known_error": "Against 553 binding constants that were measured, or follow from measured constants, ωB97M-V's values with no outer waters were 9.3 powers of ten off on average (185% of their mean size), with a mean error of +9.3. The other methods' average misses were: PBE0-D3(BJ) 10.0, r²SCAN-D4 10.1, LC-ωPBE-D3(BJ) 10.4, CCSD(T) 9.1 (on 188). Between like-charged cases that differ only in the ion or the ligand, the 2741 changes were off by 121% of their measured mean size, and 93% of the 1754 of a power of ten or more had the right sign. Within one oxidation state, the 2708 changes were off by 120% of their measured mean size, and 93% of the 1736 of a power of ten or more had the right sign. The check of ωB97M-V, whose marks were 2 powers of ten, 50% and 85%, was missed. For the 80 with a ligand that we class, like this one, as binding by three or more donors, the mean error was +16.8, with a standard deviation of 9.9. For the 22 with this case's charges, the mean error was +14.4, with a standard deviation of 6.3. For the 6 with this ligand, the mean error was +14.2, with a standard deviation of 4.5. Too few have this ion to give an error for those.", "log₁₀ K of binding": {"ωB97M-V": 43.0, "PBE0-D3(BJ)": 45.2, "r²SCAN-D4": 45.5, "LC-ωPBE-D3(BJ)": 44.6}, "agreement": "The 4 methods agree in sign, and span 2.5, or 6% of ωB97M-V's value. They share the structures and the model of the water, whose errors aren't in that spread.", "in_another_continuum": {"ωB97M-V in C-PCM": 60.7}}], "free_energy's_parts_kJ_per_mol": {"ωB97M-V energy in a vacuum": -2446.3, "ωB97M-V SMD solvation": 2251.0, "B3LYP-D4 nuclear motion, with spin and symmetry": -49.9, "total with no outer waters": -245.2, "ωB97M-V change to the model with outer waters": 109.4, "total with 12 outer waters": -135.8}, "species": [{"species": "[Ru(H₂O)₆]³⁺", "spin": "doublet", "spins_tried": ["doublet"], "ωB97M-V_⟨S²⟩": 0.752, "coordination_number": 6, "shape": "octahedral", "bonds_to_the_centre": [{"donor": "H₂O", "B3LYP-D4_lengths_Å": [2.025, 2.026, 2.033, 2.034, 2.084, 2.084], "ωB97M-V_bond_orders": [0.41, 0.41, 0.41, 0.41, 0.35, 0.35]}], "ωB97M-V_charges_e": {"Ru": 1.47, "H₂O, on average": 0.26}, "ωB97M-V_spin_on_the_centre": 0.92, "most_positive_proton": {"on": "O", "ωB97M-V_charge_e": 0.459, "B3LYP-D4_bond_length_Å": 0.975}, "ωB97M-V_levels_eV": {"highest filled": -10.667, "lowest empty": -1.834}, "ωB97M-V_dipole_D": 0.03, "ωB97M-V_SMD_solvation_energy_kJ_per_mol": -1990.6, "B3LYP-D4_zero_point_energy_kJ_per_mol": 409.2, "symmetry_number": 24, "searched": {"relaxations by the learned potential": 396, "constitutions ranked by DFT": 6, "forms that DFT began to relax": 10}, "its_clusters_with_outer_waters": [{"hydrogen_bonds_given_to_the_outer_waters": 12, "hydrogen_bonds_taken_from_them": 2, "ωB97M-V_charge_on_them_e": 0.99, "B3LYP-D4_bonds_to_the_centre_Å": {"H₂O": [2.018, 2.02, 2.039, 2.05, 2.105, 2.11]}, "ωB97M-V_chemical_potential_less_that_with_no_outer_waters_kJ_per_mol": -108.7}, {"hydrogen_bonds_given_to_the_outer_waters": 12, "hydrogen_bonds_taken_from_them": 2, "ωB97M-V_charge_on_them_e": 0.98, "B3LYP-D4_bonds_to_the_centre_Å": {"H₂O": [2.026, 2.027, 2.041, 2.057, 2.096, 2.103]}, "ωB97M-V_chemical_potential_less_that_with_no_outer_waters_kJ_per_mol": -104.3}, {"hydrogen_bonds_given_to_the_outer_waters": 12, "hydrogen_bonds_taken_from_them": 2, "ωB97M-V_charge_on_them_e": 1.02, "B3LYP-D4_bonds_to_the_centre_Å": {"H₂O": [2.021, 2.027, 2.031, 2.058, 2.094, 2.121]}, "ωB97M-V_chemical_potential_less_that_with_no_outer_waters_kJ_per_mol": -104.6}]}, {"species": "C₄H₅NO₄²⁻", "spin": "singlet", "most_positive_proton": {"on": "N", "ωB97M-V_charge_e": 0.285, "B3LYP-D4_bond_length_Å": 1.02}, "ωB97M-V_most_negative_donor's_charge_e": -0.79, "ωB97M-V_levels_eV": {"highest filled": -8.408, "lowest empty": 1.135}, "ωB97M-V_dipole_D": 6.01, "ωB97M-V_SMD_solvation_energy_kJ_per_mol": -835.2, "B3LYP-D4_zero_point_energy_kJ_per_mol": 255.0, "symmetry_number": 1, "searched": {"relaxations by the learned potential": 220, "constitutions ranked by DFT": 1, "forms that DFT began to relax": 4}, "its_clusters_with_outer_waters": [{"hydrogen_bonds_given_to_the_outer_waters": 0, "hydrogen_bonds_taken_from_them": 10, "ωB97M-V_charge_on_them_e": -0.75, "ωB97M-V_chemical_potential_less_that_with_no_outer_waters_kJ_per_mol": -25.4}, {"hydrogen_bonds_given_to_the_outer_waters": 0, "hydrogen_bonds_taken_from_them": 9, "ωB97M-V_charge_on_them_e": -0.73, "ωB97M-V_chemical_potential_less_that_with_no_outer_waters_kJ_per_mol": -24.5}, {"hydrogen_bonds_given_to_the_outer_waters": 0, "hydrogen_bonds_taken_from_them": 10, "ωB97M-V_charge_on_them_e": -0.74, "ωB97M-V_chemical_potential_less_that_with_no_outer_waters_kJ_per_mol": -27.9}]}, {"species": "[Ru(C₄H₅NO₄)(H₂O)₃]⁺", "spin": "doublet", "spins_tried": ["doublet"], "ωB97M-V_⟨S²⟩": 0.753, "coordination_number": 6, "shape": "octahedral", "opposite_each_other": ["H₂O and amine N of C₄H₅NO₄", "H₂O and carboxyl O of C₄H₅NO₄", "H₂O and carboxyl O of C₄H₅NO₄"], "bonds_to_the_centre": [{"donor": "carboxyl O of C₄H₅NO₄", "B3LYP-D4_lengths_Å": [1.979, 1.979], "ωB97M-V_bond_orders": [0.53, 0.53]}, {"donor": "amine N of C₄H₅NO₄", "B3LYP-D4_lengths_Å": [2.074], "ωB97M-V_bond_orders": [0.47]}, {"donor": "H₂O", "B3LYP-D4_lengths_Å": [2.091, 2.092, 2.151], "ωB97M-V_bond_orders": [0.32, 0.32, 0.26]}], "ωB97M-V_charges_e": {"Ru": 1.31, "C₄H₅NO₄": -0.91, "H₂O, on average": 0.2}, "ωB97M-V_spin_on_the_centre": 0.91, "most_positive_proton": {"on": "O", "ωB97M-V_charge_e": 0.45, "B3LYP-D4_bond_length_Å": 0.973}, "ωB97M-V_levels_eV": {"highest filled": -9.646, "lowest empty": -1.044}, "ωB97M-V_dipole_D": 22.83, "ωB97M-V_SMD_solvation_energy_kJ_per_mol": -482.5, "B3LYP-D4_zero_point_energy_kJ_per_mol": 470.8, "symmetry_number": 1, "searched": {"relaxations by the learned potential": 528, "constitutions ranked by DFT": 47, "forms that DFT began to relax": 16}, "B3LYP-D4_harmonic_wavenumbers_cm⁻¹": "63 67 94 115 130 138 140 155 162 169 172 204 238 300 303 372 377 387 390 397 424 455 482 511 533 568 571 601 616 712 739 750 772 790 904 924 960 967 1050 1087 1093 1244 1294 1294 1319 1320 1372 1402 1430 1455 1594 1595 1596 1694 1706 3082 3083 3148 3148 3499 3714 3718 3728 3793 3795 3797", "B3LYP-D4_atoms_Å": "Ru 0.000 0.000 0.000; N 0.694 -0.431 -1.906; C 0.283 -1.826 -2.225; C 0.018 -2.648 -0.974; O -0.202 -1.965 0.123; O -0.039 -3.872 -1.010; C 2.164 -0.196 -1.909; C 2.762 -0.266 -0.512; O 1.916 -0.123 0.479; O 3.968 -0.393 -0.336; H 0.276 0.187 -2.605; H 1.027 -2.326 -2.859; H -0.667 -1.785 -2.780; H 2.347 0.824 -2.278; H 2.679 -0.899 -2.578; O -2.020 0.158 -0.519; O 0.189 2.079 -0.146; O -0.626 0.338 2.030; H -2.580 0.702 0.061; H -2.238 0.402 -1.435; H 0.166 2.480 -1.031; H -0.394 2.611 0.423; H -1.090 -0.423 2.420; H 0.115 0.520 2.633", "its_clusters_with_outer_waters": [{"hydrogen_bonds_given_to_the_outer_waters": 7, "hydrogen_bonds_taken_from_them": 4, "ωB97M-V_charge_on_them_e": 0.35, "B3LYP-D4_bonds_to_the_centre_Å": {"carboxyl O of C₄H₅NO₄": [1.987, 2.008], "amine N of C₄H₅NO₄": [2.085], "H₂O": [2.047, 2.065, 2.153]}, "ωB97M-V_chemical_potential_less_that_with_no_outer_waters_kJ_per_mol": -49.5}], "the_first_cluster's_B3LYP-D4_atoms_Å": "Ru 0.000 0.000 0.000; N 0.702 0.181 -1.955; C 0.278 -1.032 -2.712; C -0.173 -2.164 -1.803; O -0.457 -1.846 -0.577; O -0.305 -3.315 -2.226; C 2.171 0.384 -1.866; C 2.755 -0.231 -0.605; O 1.899 -0.567 0.319; O 3.970 -0.340 -0.447; H 0.294 0.995 -2.420; H 1.077 -1.382 -3.380; H -0.589 -0.766 -3.334; H 2.363 1.465 -1.809; H 2.690 -0.007 -2.752; O -1.918 0.641 -0.416; O 0.513 1.896 0.578; O -0.609 -0.412 2.023; H -2.410 0.965 0.380; H -1.925 1.346 -1.130; H 0.509 2.595 -0.144; H 0.039 2.297 1.355; H -0.682 -1.399 2.134; H 0.118 -0.138 2.645; O -0.873 3.161 2.474; H -0.547 3.165 3.387; H -1.682 2.594 2.473; O 2.164 -2.359 2.435; H 1.255 -2.732 2.421; H 2.203 -1.820 1.616; O -2.766 1.248 2.077; H -2.134 0.525 2.300; H -3.608 1.029 2.505; O -0.552 -3.103 2.278; H -0.701 -3.712 1.509; H -0.957 -3.535 3.044; O -0.817 -4.833 0.148; H -0.698 -4.346 -0.699; H -1.684 -5.260 0.074; O 3.889 1.172 2.191; H 4.027 0.569 1.438; H 3.096 0.819 2.653; O 3.115 3.988 -1.448; H 3.525 4.839 -1.662; H 3.252 3.869 -0.473; O 0.415 3.823 -1.207; H 1.372 3.986 -1.405; H 0.130 4.512 -0.557; O 3.243 3.668 1.264; H 3.469 2.756 1.580; H 2.311 3.786 1.507; O -1.562 2.362 -2.364; H -2.268 2.905 -2.744; H -0.876 2.993 -2.032; O 1.607 0.083 3.494; H 1.566 0.180 4.458; H 1.879 -0.856 3.323; O -0.428 5.392 0.861; H -0.685 4.669 1.477; H -1.232 5.920 0.737"}], "notes_on_the_results": {"doubts": ["C₄H₅NO₄²⁻: In a cluster with outer waters: It has an imaginary wavenumber of 103i cm⁻¹, which was counted as real, so it may not be a minimum."]}, "run_times": ["a search by a learned potential (OrbMol-v2, with a cheap continuum), with single points by B3LYP-D4 in C-PCM water in PySCF, 3 runs (3 to 19 atoms): 18 to 195 s each on 8 vCPUs (AMD EPYC).", "relaxation of the likeliest forms by B3LYP-D4 in C-PCM water, in PySCF, 3 runs (14 to 19 atoms): 121 to 863 s each on 8 vCPUs (AMD EPYC).", "a search by a learned potential (OrbMol-v2, with a cheap continuum), with single points and forces by B3LYP-D4 in C-PCM water in PySCF (19 atoms): 160 s on 8 vCPUs (Intel Xeon).", "relaxation of the likeliest forms by B3LYP-D4 in C-PCM water, in PySCF (3 atoms): 17 s on 4 vCPUs (AMD EPYC).", "vibrations by B3LYP-D4 in C-PCM water, in PySCF, 2 runs (3 to 14 atoms): 5 to 502 s each on 4 vCPUs (AMD EPYC, Intel Xeon).", "def2-TZVPD single points in PySCF, in four functionals in SMD water, and in ωB97M-V also in C-PCM and a vacuum, 10 runs (3 to 24 atoms): 11 to 1,823 s each on 4 vCPUs (AMD EPYC, Intel Xeon).", "vibrations by B3LYP-D4 in C-PCM water, in PySCF, 2 runs (19 to 24 atoms): 388 to 1,195 s each on 16 vCPUs (AMD EPYC).", "a search of outer waters by a learned potential (OrbMol-v2, with a cheap continuum), 7 runs (50 to 60 atoms): 646 to 1,414 s each on 32 vCPUs (AMD EPYC, Intel Xeon).", "relaxation with outer waters by B3LYP-D4 in C-PCM water, in PySCF, 6 runs (50 to 55 atoms): 590 to 1,447 s each on 16 vCPUs (AMD EPYC, Intel Xeon).", "vibrations with outer waters by B3LYP-D4 in C-PCM water, in PySCF, 20 runs (50 to 60 atoms): 1,237 to 3,020 s each on 32 vCPUs (AMD EPYC, Intel Xeon).", "def2-TZVPD single points in PySCF, in three functionals in SMD water, 6 runs (50 to 55 atoms): 901 to 2,246 s each on 16 vCPUs (AMD EPYC).", "a search by a learned potential (OrbMol-v2, with a cheap continuum), with single points by B3LYP-D4 in C-PCM water in PySCF (14 atoms): 112 s on 16 vCPUs (AMD EPYC).", "a search by a learned potential (OrbMol-v2, with a cheap continuum), with single points and forces by B3LYP-D4 in C-PCM water in PySCF, 2 runs (30 atoms): 1,158 to 1,160 s each on 16 vCPUs (AMD EPYC).", "relaxation of the likeliest forms by B3LYP-D4 in C-PCM water, in PySCF, 2 runs (27 to 30 atoms): 1,197 to 1,954 s each on 16 vCPUs (AMD EPYC, Intel Xeon).", "relaxation with outer waters by B3LYP-D4 in C-PCM water, in PySCF (60 atoms): 1,408 s on 32 vCPUs (AMD EPYC).", "def2-TZVPD single points in PySCF, in three functionals in SMD water (60 atoms): 1,643 s on 32 vCPUs (AMD EPYC)."]}